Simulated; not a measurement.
{"formula": "BaPd2F8", "space_group": "C2/m", "property": "a calculation that gave no result", "of": {"calculation": "magnetocrystalline anisotropy", "settings": {"functional": "r2SCAN", "self-consistent": false}}, "method": {"name": "magnetocrystalline anisotropy, for the crystal as relaxed in r²SCAN", "program": "dft"}, "notes": ["The remaining notes are on the crystal's structure and ground state.", "r²SCAN can choose the wrong magnetic order, or give one to a crystal that really has none."], "caution": "The crystal's structure or ground state is in some doubt; see the notes after the results.", "structure": {"cell": {"a": 9.693, "b": 8.212, "c": 4.459, "beta": 102.21}, "sites": [["Ba", "2a", 0, 0, 0], ["Pd", "4i", 0.381, 0, 0.7084], ["F", "4i", 0.1762, 0, 0.6324], ["F", "4i", 0.4045, 0, 0.2179], ["F", "8j", 0.1159, 0.2664, 0.2796]], "relaxed_in": "r²SCAN", "starting_structure": "a calculated one from the Alexandria database"}, "ground_state": {"method": "r²SCAN", "program": "dft", "energy_above_hull_meV_per_atom": 106, "magnetic_order": "antiferromagnetic"}, "notes_on_the_results": {"notes": ["The anisotropy is not settled, since second variation couldn't be solved, and self-consistent runs alone aren't made for an order of so low a symmetry. The finest k-mesh has 32 points, with a smearing of 0.05 eV.", "The remaining notes are on the crystal's structure and ground state.", "Without a U, the gap in r²SCAN of a compound with moments on an open d shell can be several times too narrow."]}, "run_times": {"this_calculation": ["r²SCAN single point with force-theorem magnetic anisotropy, stopped by an error (22 atoms, 32 k-points, spin-polarised): 52 s on 16 vCPUs (AMD EPYC).", "r²SCAN single point (22 atoms, 32 k-points, spin-polarised): 22 s on 16 vCPUs (AMD EPYC).", "pymatgen, Ewald sums of magnetic dipoles: 1 s on 4 vCPUs (Intel Xeon).", "Together these used 20 vCPU-minutes."]}}